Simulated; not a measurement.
{"material": "amorphous W₅₉Ni₂₅Ti₉Al₇", "family": "amorphous metals", "design": {"base": "W", "second": "Ni", "second_percent": 25, "third": "Al", "third_percent": 7, "fourth": "Ti", "fourth_percent": 9}, "nominal_atomic_percent": {"Al": 7.0, "Ni": 25.0, "Ti": 9.0, "W": 59.0}, "method": "One cell of this glass, which learned potentials quenched from the melt and DFT then relaxed. One cell's values scatter about the glass's. So fast a quench leaves more disorder than a real glass has, and the composition may really crystallise or unmix. VASP then calculated the cells in r²SCAN at one k-point, without spin. A cell counts as relaxed if no force is over 0.15 eV/Å. For the moduli, our DFT code relaxed the atoms of this cell further, to a tolerance of 0.01 eV/Å, in r²SCAN at one k-point, at VASP's volume and with spin treated as in VASP. No atom moved by more than 0.03 Å. Our DFT code then relaxed the atoms again under each of six strains, at ±1%. A cell gives no moduli if an atom then moves by over 0.15 Å. One k-point is coarse for a metal, so a finer mesh could move the moduli either way. The moduli are Voigt's averages, an upper bound. Neighbours are counted within the mean of their solid-angle shells, and their means are over the atoms. The mean bond length averages each kind of bond's median. The formation energy is from the elements' crystals and molecules, whose runs had their own cutoff and k-meshes, with no correction.", "check_against_measurements": {"summary": "Against measurements on amorphous metals, this method's mean error, and its root-mean-square error in a change, were: density 3% high and 9% (31 cases); Young's modulus 9% low and 17% (58 cases, and 2 with no value). Over amorphous materials of all sorts, they were 1% high and 2% for 50 bond lengths, and 1% high and 13% for 53 coordination numbers. No formation energy or thermal conductivity was compared. Magnetisations were compared almost only for alloys rich in Fe, Co and Ni. The spins start parallel, so a dilute alloy can keep a moment here and really be no ferromagnet, as Co₄₅Y₅₅ did, with 0.12 T. Moduli for which DFT relaxed the atoms under strain, as here, weren't compared with measurements. In those that were, a learned potential proposed how the atoms shift, which relaxes them less fully, and so gives stiffer values. So this record's method is probably further below measured moduli, on average, than that comparison shows.", "properties": {"density": {"bar": "missed, with an error in a change of 9%, against a bar of 5.5% and 80% for predicting no change", "least_change_taken_as_resolved": "10%"}, "Young's modulus": {"bar": "unchecked", "least_change_taken_as_resolved": "22%"}}}, "atoms_in_the_cell": {"Al": 6, "Ni": 25, "Ti": 9, "W": 58}, "density_g_per_cm3": 14.595, "youngs_modulus_gpa": 152.065, "mean_coordination": 12.429, "mean_bond_length_angstrom": 2.756, "formation_energy_ev_per_atom": 0.174, "bulk_modulus_gpa": 236.421, "shear_modulus_gpa": 54.59, "failures": [], "structure_from_the_learned_potential": {"cubic_cell_side_angstrom": 11.32, "positions_angstrom": {"Al": [[1.246, 9.49, 0.114], [1.016, 2.873, 1.448], [2.858, 1.043, 1.664], [4.81, 1.678, 3.355], [4.085, 4.973, 10.768], [9.209, 1.387, 2.905]], "Ni": [[5.612, 8.817, 5.727], [5.468, 10.686, 4.036], [10.787, 3.61, 3.253], [11.068, 1.32, 7.723], [1.701, 10.451, 2.147], [8.44, 11.067, 1.045], [3.328, 2.769, 6.923], [10.029, 2.551, 0.914], [0.046, 0.626, 0.76], [7.318, 6.056, 2.74], [7.335, 10.829, 8.723], [1.86, 1.719, 10.796], [10.222, 8.458, 3.922], [2.967, 0.217, 3.947], [4.187, 7.1, 10.186], [8.755, 4.294, 1.802], [11.036, 2.67, 10.041], [10.216, 10.041, 11.035], [3.019, 2.97, 4.37], [6.859, 0.806, 2.56], [1.795, 4.181, 10.796], [10.08, 5.232, 5.327], [9.268, 7.518, 9.258], [3.521, 8.839, 0.522], [5.094, 1.877, 0.954]], "Ti": [[0.238, 8.216, 9.159], [9.143, 0.942, 10.257], [6.314, 4.843, 0.852], [1.265, 7.809, 2.368], [8.59, 1.351, 7.501], [5.948, 10.228, 1.341], [3.648, 3.675, 1.673], [7.234, 8.391, 7.738], [9.802, 6.239, 3.039]], "W": [[7.22, 1.575, 5.036], [11.103, 5.127, 0.999], [4.436, 7.586, 7.626], [7.983, 10.209, 3.743], [5.472, 9.115, 9.999], [9.632, 10.175, 8.248], [0.213, 5.842, 7.291], [0.546, 1.118, 3.522], [10.532, 10.253, 2.368], [2.725, 9.09, 9.102], [5.988, 7.545, 0.721], [3.777, 2.61, 9.679], [4.684, 4.701, 8.118], [9.699, 2.561, 5.295], [10.572, 7.696, 0.468], [3.611, 11.16, 10.666], [8.066, 7.686, 4.939], [3.718, 9.305, 2.943], [0.703, 6.681, 4.761], [8.348, 8.421, 1.894], [8.664, 6.061, 7.387], [6.657, 6.233, 9.404], [10.024, 11.206, 5.28], [2.987, 5.212, 6.057], [6.259, 3.338, 9.986], [1.087, 9.613, 4.561], [5.3, 3.446, 5.6], [10.058, 3.685, 7.728], [0.529, 11.305, 9.657], [2.732, 0.631, 8.232], [6.121, 0.525, 10.421], [1.53, 1.114, 5.867], [5.978, 6.223, 6.114], [7.636, 2.23, 0.701], [1.832, 6.801, 11.297], [8.484, 6.283, 0.28], [5.928, 7.994, 3.41], [1.422, 3.374, 8.337], [1.807, 7.816, 6.832], [7.965, 9.144, 10.59], [8.756, 4.082, 10.186], [3.806, 6.493, 1.782], [4.856, 5.098, 3.712], [5.78, 1.728, 7.902], [7.327, 10.586, 6.252], [0.847, 3.706, 5.536], [4.995, 10.408, 7.88], [3.215, 9.86, 6.061], [7.79, 4.705, 4.956], [6.785, 3.348, 2.985], [0.732, 10.255, 7.206], [7.325, 3.857, 7.492], [2.338, 5.961, 8.852], [10.185, 8.25, 6.493], [4.505, 0.824, 5.834], [1.863, 5.094, 3.08], [10.991, 5.429, 9.792], [3.415, 7.363, 4.571]]}}, "structure_relaxed_by_dft": {"cubic_cell_side_angstrom": 11.312, "positions_angstrom": {"Al": [[1.186, 9.603, 0.104], [0.918, 2.789, 1.519], [2.982, 1.019, 1.658], [4.864, 1.587, 3.33], [3.946, 4.889, 10.804], [9.333, 1.514, 2.767]], "Ni": [[5.523, 8.742, 5.743], [5.522, 10.636, 4.01], [10.939, 3.666, 3.323], [11.037, 1.342, 7.582], [1.757, 10.455, 2.137], [8.413, 11.055, 0.899], [3.349, 2.733, 6.967], [10.239, 3.531, 0.476], [10.646, 1.064, 0.623], [7.289, 5.99, 2.818], [7.332, 10.767, 8.703], [1.749, 1.582, 10.947], [10.222, 8.53, 3.816], [3.029, 0.159, 3.939], [4.187, 7.063, 10.211], [8.868, 4.213, 2.196], [10.966, 2.556, 9.848], [10.211, 10.188, 10.874], [3.07, 2.849, 4.415], [6.93, 0.842, 2.394], [1.734, 4.039, 10.876], [10.083, 5.104, 5.318], [9.234, 7.204, 9.34], [3.503, 8.889, 0.538], [5.195, 2.021, 0.955]], "Ti": [[0.108, 8.272, 9.203], [8.962, 1.1, 9.968], [6.203, 4.86, 0.883], [1.277, 7.886, 2.396], [8.535, 1.256, 7.258], [5.947, 10.204, 1.375], [3.547, 3.655, 1.823], [7.24, 8.333, 7.787], [9.814, 6.236, 3.131]], "W": [[7.248, 1.493, 4.876], [0.388, 5.416, 1.341], [4.403, 7.545, 7.697], [8.128, 10.306, 3.595], [5.504, 9.063, 10.013], [9.623, 10.209, 8.127], [0.1, 5.836, 7.402], [0.63, 1.061, 3.505], [10.541, 10.333, 2.18], [2.69, 9.077, 9.124], [5.92, 7.514, 0.772], [3.77, 2.442, 9.732], [4.642, 4.629, 8.161], [9.684, 2.552, 5.214], [10.501, 7.787, 0.546], [3.697, 11.15, 10.674], [8.04, 7.699, 4.961], [3.746, 9.25, 2.929], [0.583, 6.734, 4.821], [8.248, 8.299, 1.976], [8.606, 6.037, 7.232], [6.625, 6.21, 9.423], [10.092, 11.19, 5.132], [2.997, 5.178, 6.121], [6.227, 3.349, 10.029], [1.127, 9.581, 4.537], [5.32, 3.369, 5.597], [10.003, 3.651, 7.697], [0.521, 0.042, 9.558], [2.758, 0.573, 8.196], [6.203, 0.535, 10.516], [1.618, 1.068, 5.841], [5.946, 6.169, 6.187], [7.873, 2.388, 0.621], [1.827, 7.026, 11.118], [8.564, 6.139, 0.476], [5.918, 7.951, 3.45], [1.438, 3.39, 8.356], [1.766, 7.776, 6.837], [8.022, 9.003, 10.648], [8.646, 4.335, 9.899], [3.634, 6.423, 1.79], [4.857, 5.122, 3.727], [5.793, 1.655, 7.98], [7.29, 10.405, 6.128], [0.855, 3.641, 5.685], [5.036, 10.327, 7.868], [3.206, 9.832, 6.103], [7.743, 4.651, 4.958], [6.754, 3.31, 2.917], [0.702, 10.244, 7.17], [7.254, 3.799, 7.507], [2.28, 5.934, 8.838], [10.172, 8.237, 6.427], [4.537, 0.78, 5.834], [1.938, 5.038, 3.469], [11.084, 5.375, 9.991], [3.401, 7.346, 4.596]]}}, "run_times": ["tight r²SCAN relaxation in our DFT code, 6 runs (98 to 102 atoms): 29 to 83 s each on 16 vCPUs (AMD EPYC).", "r²SCAN relaxations in our DFT code at a strain of each sign, 27 runs (98 to 102 atoms): 56 to 166 s each on 16 vCPUs (AMD EPYC, Intel Xeon)."]}